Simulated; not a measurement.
{"defect": "interstitial H", "place": "0.7 Å into the amorphous La₂O₃ from interface 1, amorphous La₂O₃ under amorphous HfO₂", "stack": "amorphous La₂O₃ on amorphous HfO₂", "series": ["interstitial H in a stack of amorphous La₂O₃ on amorphous HfO₂, by its depth at interface 1, amorphous La₂O₃ under amorphous HfO₂"], "model": "The clean cell has 210 atoms and is 11.0 × 11.0 Å in the plane. It repeats 13 Å of amorphous La₂O₃ and 12 Å of amorphous HfO₂, with no vacuum. The periodic stack has 13 Å of amorphous La₂O₃ and 12 Å of amorphous HfO₂, with two abrupt interfaces and no hydrogen. Both glasses were melted and quenched together, with walls to keep their cations from mixing, on the learned potential NEP89, and then annealed on the learned potential PET-MAD, while a restraint kept the layers from polarising along the normal. This one was chosen from 8 that r²SCAN relaxed, by their energies, gaps, built-in fields and odd coordinations. r²SCAN aged it by keeping whichever of 280 local disturbances lowered it, and relaxed its atoms and its period at a fixed area. It is one model of many possible local structures.", "method": "Plane-wave PAW DFT in our DFT code, with waves that fade out about a cutoff of 510 eV and end at 561, the one k-point (¼, ¼, ¼) and 0.01 eV of Gaussian smearing. The meta-GGA r²SCAN and the screened hybrid HSE06 each relaxed all the atoms, at a fixed lattice. The learned potential PET-MAD, which knows no charge, relaxed 66 starts near this site and proposed 32 forms. Rough neutral single points, and then the relaxed states' orbitals, suggested which charges could be stable with the Fermi level between about -0.7 and 5.0 eV on HSE06's scale below. No charge past ±4 was tried, nor past ±2 in a cell that differs from the clean one only by an O atom or an added H. r²SCAN relaxed the likeliest forms, and some that were built by rule, with the charge +1, 0, −1 or −2. In each charge that it held, it also relaxed any new form among the lowest two that another learned potential found from those forms and 32 or more distortions. That search had two rounds, whose starts and forms are counted together, repeats included. The second had more and other distortions, and handed up to twice as many forms to r²SCAN. HSE06 relaxed the lowest of them and further starts, with the charge +1, 0 or −1. Each charge's lowest state was then solved again, in every functional, with a free spin and a search for lower electronic states. A charge counts only if it stays at the defect. Its periodic images are removed by this study's own solution of Komsa and Pasquarello's model, with a Gaussian charge and a fitted dipole between layers of calculated permittivity, lined up at the far atoms. As a check, HSE06 relaxed each state again in a cell of twice the area, without that search. A layer's band edges are calculated apart, in the same functional on a k-mesh, and lined up by the potential at its inner atoms. They are the bulk material's, and lack a thin layer's confinement, though a monolayer's are those of the lone sheet. A crystal's have r²SCAN's shift from spin–orbit coupling, which nothing else has, and a glass's lie in the tails of its bands. No energy has vibrations or temperature.", "known_errors": "Against 10 measured levels of dangling bonds at Si and SiC under SiO₂, HSE06 was 0.58 eV off on average (28% of the gap). That failed our check, as it did no better between like cases than predicting no change. On Si its +1/0 levels were on average 0.31 eV too low (28%), and its 0/−1 levels 0.13 eV too high (12%). On SiC those of a C adatom over a second-layer C, which may not be the measured centre, were 2.01 eV too high (62%). Against 46 measured levels of main-group defects in bulk crystals, placed in the middle of such stacks' channels, HSE06 gave a value for 43, and was 0.13 eV off on average (7% of the gap). That missed our marks, but beat predicting no change between like cases. Against 24 measured levels of transition metals placed likewise, HSE06 was 0.18 eV off on average (13% of the gap). That passed our check. Against 9 measured levels in insulators, which are less surely assigned, HSE06 gave a value for 7, and was 0.54 eV off on average (8% of the insulator's calculated gap), mostly too low. That missed our marks, but beat predicting no change between like cases. Against 36 measured valence offsets at insulators, HSE06 was 0.73 eV off on average (36% of their size), mostly too low. That missed our marks, but beat predicting no change between like cases. HSE06's isotropic hyperfine couplings were a median of 22% from 9 measured ones. That missed our marks, but beat predicting no change between like cases. A 4×4 k-mesh moved r²SCAN's formation energies of seven defects by up to 0.03 eV (about 1%) in a stack on Si that is 12 Å wide, and a Si vacancy's by 0.18 eV (about 5%) in one of 11 Å. The search for forms had one round unless the method says two, and it can miss a lower one, above all in a glass. After one round, a harder search put some charge over 0.1 eV lower in r²SCAN in 18 of 70 random defects, by 0.55 eV on average (19% of those formation energies) and up to 1.3. After two, a third round did so in 8 of 50 others, by 0.47 eV on average (23% of those formation energies) and up to 1.0. A state with fewer than two unpaired electrons had our DFT code's light search for lower electronic states, and its standard one lowered none of 180 such states. In 139 defects, VASP's r²SCAN levels on the same structures differed by 0.02 eV on average (0.8% of the first layer's HSE06 gap).", "notes": ["In HSE06's charge −1 the atoms that have moved or rebonded reach nearly or right across the cell, so that form may need its own periodic images. A cell of twice the area gave no check of it.", "In charge +1 it lies 2.6 Å into the amorphous HfO₂ from interface 1, amorphous La₂O₃ under amorphous HfO₂."], "conventions": "Edges, levels and orbitals count from each functional's own valence edge of amorphous La₂O₃, where that layer comes nearest to the defect. A formation energy has the Fermi level there, and exchanges atoms with H₂ molecules. Atoms keep their numbers in the clean stack. The near atoms' places count from the defect's centre, with z across the layers. Each is at its periodic image nearest that, so a bond may cross the cell's edge. An IAO charge is an atom's charge in our DFT code's intrinsic atomic orbitals. A distortion includes any shift of whole layers against each other, which so small a cell can exaggerate.", "band_edges_eV": {"HSE06": {"amorphous La₂O₃": {"valence": 0.0, "conduction": 4.72}, "amorphous HfO₂": {"valence": -0.69, "conduction": 4.87}}, "HISS": {"amorphous La₂O₃": {"valence": 0.0, "conduction": 5.35}, "amorphous HfO₂": {"valence": -0.85, "conduction": 5.51}}, "TASK": {"amorphous La₂O₃": {"valence": 0.0, "conduction": 4.85}, "amorphous HfO₂": {"valence": -0.68, "conduction": 4.64}}, "r²SCAN": {"amorphous La₂O₃": {"valence": 0.0, "conduction": 3.73}, "amorphous HfO₂": {"valence": -0.57, "conduction": 3.87}}}, "lowest held charges as the Fermi level rises through the gap of amorphous La₂O₃": {"HSE06": ["+1", "−1"], "HISS": ["+1", "−1"], "TASK": ["+1", "−1"], "r²SCAN": ["+1", "−1"]}, "charge_transition_levels": [{"charges": "+1/0", "eV": {"HSE06": 4.65, "HISS": 5.21, "TASK": 4.05, "r²SCAN": 3.78}, "against amorphous La₂O₃": {"in the gap": ["HSE06", "HISS", "TASK"], "over the conduction edge": ["r²SCAN"]}, "in_HSE06": {"both_charges_can_be_the_lowest": false, "mass_weighted_distortion_angstrom_root_u": 16.7, "note": "The two charges differ in their bonds, so the distortion and any relaxation energy include that rebonding, which may have a barrier.", "from the edges of amorphous La₂O₃, eV": {"over_valence": 4.65, "under_conduction": 0.07}, "from the edges of amorphous HfO₂, eV": {"over_valence": 5.34, "under_conduction": 0.22}, "at the fixed atoms of charge 0": {"vertical_level_eV": -0.02, "relaxation_energy_eV": 4.67}, "eV in a cell of twice the area": 4.58}}, {"charges": "+1/−1", "eV": {"HSE06": 2.87, "HISS": 3.33, "TASK": 2.24, "r²SCAN": 2.15}, "against amorphous La₂O₃": {"in the gap": ["HSE06", "HISS", "TASK", "r²SCAN"]}, "in_HSE06": {"both_charges_can_be_the_lowest": true, "mass_weighted_distortion_angstrom_root_u": 20.3, "note": "The two charges differ in their bonds, so the distortion and any relaxation energy include that rebonding, which may have a barrier.", "from the edges of amorphous La₂O₃, eV": {"over_valence": 2.87, "under_conduction": 1.85}, "from the edges of amorphous HfO₂, eV": {"over_valence": 3.55, "under_conduction": 2.0}}}, {"charges": "0/−1", "eV": {"HSE06": 1.09, "HISS": 1.44, "TASK": 0.42, "r²SCAN": 0.52}, "against amorphous La₂O₃": {"in the gap": ["HSE06", "HISS", "TASK", "r²SCAN"]}, "in_HSE06": {"both_charges_can_be_the_lowest": false, "mass_weighted_distortion_angstrom_root_u": 12.8, "note": "The two charges differ in their bonds, so the distortion and any relaxation energy include that rebonding, which may have a barrier.", "note_on_the_distortion": "Its largest move is O41's, about 9 Å from the defect, and may be a rearrangement of the stack's own. The atoms within 5 Å of the defect give 8.8 Å√u.", "from the edges of amorphous La₂O₃, eV": {"over_valence": 1.09, "under_conduction": 3.64}, "from the edges of amorphous HfO₂, eV": {"over_valence": 1.77, "under_conduction": 3.78}, "at the fixed atoms of charge 0": {"vertical_level_eV": 3.63, "relaxation_energy_eV": 2.55}, "at the fixed atoms of charge −1": {"vertical_level_eV": -0.12}}}], "U = E(q+1) + E(q−1) − 2E(q), in eV, by q": {"0": {"HSE06": -3.57, "HISS": -3.77, "TASK": -3.63, "r²SCAN": -3.26}}, "charge_states": [{"charge": "+1", "formation_energy_eV": {"HSE06": -2.35, "HISS": -2.84, "r²SCAN": -1.63}, "in_HSE06": {"net_spin_moment_mu_B": 0, "atoms": [{"atom": "H211", "bonds_angstrom": {"O152": 0.995}, "iao_charge": 0.35}, {"atom": "La28", "bonds_angstrom": {"O49": 2.371, "O71": 2.426, "O166": 2.459, "O69": 2.469, "O87": 2.566, "O43": 2.623}, "iao_charge": 1.18, "iao_charge_in_the_clean_stack": 1.21}, {"atom": "O64", "bonds_angstrom": {"La21": 2.227, "La17": 2.36, "La35": 2.45, "La26": 2.654}, "bond_angles_degrees": [93.7, 95.3, 98.0, 98.3, 117.6, 143.4], "iao_charge": -0.67, "iao_charge_in_the_clean_stack": -0.69}, {"atom": "Hf92", "bonds_angstrom": {"O62": 1.923, "O200": 1.964, "O135": 2.105, "O42": 2.163, "O179": 2.258, "O134": 2.406}, "iao_charge": 1.48, "iao_charge_in_the_clean_stack": 1.51}, {"atom": "O194", "bonds_angstrom": {"Hf114": 2.06, "Hf106": 2.126, "Hf108": 2.41, "La35": 2.472}, "bond_angles_degrees": [96.7, 97.9, 99.2, 102.6, 110.1, 141.8], "iao_charge": -0.76, "iao_charge_in_the_clean_stack": -0.76}, {"atom": "Hf130", "bonds_angstrom": {"O208": 1.991, "O167": 2.036, "O205": 2.091, "O169": 2.091, "O131": 2.092, "O88": 2.165}, "iao_charge": 1.47, "iao_charge_in_the_clean_stack": 1.51}, {"atom": "O152", "bonds_angstrom": {"H211": 0.995, "Hf93": 2.138, "Hf107": 2.204, "Hf106": 2.693}, "bond_angles_degrees": [93.4, 101.7, 101.9, 102.8, 108.1, 143.4], "iao_charge": -0.77, "iao_charge_in_the_clean_stack": -0.8}], "new_bonds_angstrom": {"La26–O64": 2.65, "La35–O80": 2.76, "Hf107–O140": 2.75, "Hf108–O194": 2.41, "Hf128–O206": 2.43, "O152–H211": 1.0}, "broken_bonds_angstrom": {"La28–O64": 3.87, "Hf92–O194": 3.62, "Hf130–O152": 2.96}, "largest_move_of_a_host_atom_angstrom": {"within 5 Å": 0.82, "beyond": 0.8}, "included_correction_for_periodic_images_eV": 0.04, "near_atoms_angstrom": {"O80": [-0.45, 0.18, -0.15], "La22": [0.21, 2.12, 0.95], "Hf116": [-2.21, -0.29, 0.72], "La35": [0.89, -2.08, 0.71], "La21": [-0.88, -0.64, -2.58], "O64": [-0.03, -2.41, -1.54], "O190": [-1.46, -2.19, 1.21], "O61": [2.32, 1.73, 0.19], "O131": [-0.56, 0.39, 2.83], "O81": [-2.72, -1.25, -1.0], "O85": [-2.23, 1.73, 1.54], "O169": [2.08, -0.72, 2.54], "O71": [1.05, 0.45, -3.17], "O87": [3.46, -0.72, 0.22], "H211": [-0.7, -1.13, 3.28], "Hf113": [3.3, 0.76, 1.62], "La28": [3.17, -0.37, -2.3], "O88": [1.87, 1.98, 2.85], "O200": [-0.95, 3.9, 0.09], "Hf130": [1.13, 0.35, 4.07], "O152": [-0.68, -1.98, 3.79], "La26": [-2.3, -3.58, -0.84], "O62": [-0.09, -4.37, 0.3], "O194": [1.63, -3.31, 2.72], "Hf107": [-2.31, -3.12, 2.84], "O43": [2.8, -2.91, -2.8], "O134": [-0.87, 3.62, 3.23], "La17": [1.16, -4.42, -1.89], "O49": [4.25, 1.74, -2.18], "O42": [1.25, 4.64, 1.98], "O167": [0.26, 1.98, 4.93], "Hf108": [3.51, -1.99, 3.48], "Hf92": [-0.76, 5.27, 1.48], "O135": [-2.6, -4.7, 1.46], "O208": [2.99, 0.41, 4.77], "O179": [-0.81, -4.59, 3.43], "Hf114": [2.73, -4.8, 1.81], "O205": [0.25, -0.42, 5.81], "O166": [5.36, -1.38, -1.84], "Hf93": [-1.44, -1.61, 5.75], "Hf106": [0.95, -3.96, 4.63], "O69": [4.21, -0.83, -4.49]}}, "change of HSE06's formation energy in a cell of twice the area, eV": 0.07, "higher_forms_without_the_electronic_search": {"r²SCAN": [{"eV_higher": 0.03, "net_spin_moment_mu_B": 0, "new_bonds_angstrom": {"La26–O47": 2.57, "La27–O41": 2.67, "La35–O206": 3.04, "O190–H211": 1.0}, "broken_bonds_angstrom": {"La13–O41": 3.84, "La14–O47": 4.18, "La18–O37": 3.35, "La26–O190": 3.51}}, {"eV_higher": 0.16, "net_spin_moment_mu_B": 0, "new_bonds_angstrom": {"O80–H211": 0.97}}, {"eV_higher": 0.35, "net_spin_moment_mu_B": 0, "new_bonds_angstrom": {"La26–O64": 2.8, "La32–O81": 2.78, "La35–O80": 2.99, "Hf107–O140": 2.25, "Hf108–O194": 2.38, "Hf128–O206": 2.36, "O190–H211": 1.01}, "broken_bonds_angstrom": {"La26–O190": 3.22, "La28–O64": 3.79, "La30–O158": 3.48, "Hf92–O194": 3.59, "Hf108–O208": 2.9, "Hf119–O140": 2.89, "Hf128–O140": 3.15}}]}}, {"charge": "0", "formation_energy_eV": {"HSE06": 2.3, "HISS": 2.38, "r²SCAN": 2.15}, "in_HSE06": {"net_spin_moment_mu_B": 1, "atoms": [{"atom": "H211", "bonds_angstrom": {"Hf116": 2.19, "La22": 2.557, "La35": 2.574}, "bond_angles_degrees": [91.9, 105.0, 128.9], "iao_charge": -0.04}, {"atom": "O80", "bonds_angstrom": {"Hf116": 2.162, "La22": 2.468, "La21": 2.526, "La15": 3.056}, "bond_angles_degrees": [82.2, 95.0, 96.0, 99.6, 145.6, 155.7], "iao_charge": -0.67, "iao_charge_in_the_clean_stack": -0.73}], "new_bonds_angstrom": {"La15–O80": 3.06, "La22–H211": 2.56, "La35–H211": 2.57, "Hf116–H211": 2.19}, "largest_move_of_a_host_atom_angstrom": {"within 5 Å": 0.72, "beyond": 0.12}, "hirshfeld_spins": {"O80": 0.42, "H211": 0.26, "La35": 0.1}, "hyperfine_couplings_MHz": [{"atom": "H211", "isotope": "H-1", "isotropic": 606.1, "principal_values": [598.0, 601.6, 618.7]}, {"atom": "O80", "isotope": "O-17", "isotropic": -106.8, "principal_values": [-250.4, -35.1, -35.0]}, {"atom": "La35", "isotope": "La-139", "isotropic": 93.2, "principal_values": [70.6, 71.4, 137.7]}, {"atom": "La22", "isotope": "La-139", "isotropic": -17.2, "principal_values": [-20.6, -19.0, -11.9]}], "localised_orbitals": [{"eV": 0.41, "spin": "up", "filling": 1.0, "share_on_the_near_atoms": 0.89, "largest_shares": {"H211": 0.4, "O80": 0.3}}, {"eV": 3.34, "spin": "down", "filling": 0.0, "share_on_the_near_atoms": 0.91, "largest_shares": {"H211": 0.37, "O80": 0.34}}], "included_correction_for_periodic_images_eV": 0.0, "near_atoms_angstrom": {"H211": [0.0, 0.0, 0.0], "O80": [-0.99, 1.04, -0.73], "Hf116": [-2.07, -0.18, 0.69], "La22": [0.21, 2.35, 0.99], "La35": [1.15, -2.18, 0.75], "O64": [0.48, -2.11, -1.56], "O190": [-1.27, -2.04, 1.23], "O131": [-0.56, 0.49, 2.7], "La21": [-0.77, -0.61, -2.62], "O61": [2.31, 1.76, 0.23], "O81": [-2.53, -1.26, -0.98], "O85": [-2.23, 1.84, 1.58], "O169": [2.12, -0.81, 2.58], "O71": [1.17, 0.51, -3.22], "O87": [3.47, -0.72, 0.26], "Hf113": [3.26, 0.79, 1.66], "La28": [3.16, -0.41, -2.24], "La15": [-0.45, 3.54, -2.41]}}, "change of HSE06's formation energy in a cell of twice the area, eV": 0.0, "higher_forms_without_the_electronic_search": {"r²SCAN": [{"eV_higher": 0.84, "net_spin_moment_mu_B": 1, "new_bonds_angstrom": {"Hf107–H211": 2.08}}]}}, {"charge": "−1", "formation_energy_eV": {"HSE06": 3.39, "HISS": 3.82, "r²SCAN": 2.67}, "in_HSE06": {"net_spin_moment_mu_B": 0, "atoms": [{"atom": "H211", "bonds_angstrom": {"Hf116": 2.037, "La35": 2.396, "La22": 2.421}, "bond_angles_degrees": [95.1, 114.4, 137.2], "iao_charge": -0.27}, {"atom": "La3", "bonds_angstrom": {"O37": 2.244, "O56": 2.424, "O156": 2.427, "O67": 2.449, "O80": 2.58, "O49": 2.722, "O81": 3.123}, "iao_charge": 1.09, "iao_charge_in_the_clean_stack": 1.1}, {"atom": "O38", "bonds_angstrom": {"La23": 2.318, "La29": 2.416, "La10": 2.508, "La13": 2.557, "La18": 3.084}, "iao_charge": -0.68, "iao_charge_in_the_clean_stack": -0.69}, {"atom": "O166", "bonds_angstrom": {"La4": 2.347, "La32": 2.384, "La30": 2.474, "La28": 2.482}, "bond_angles_degrees": [87.4, 100.3, 104.7, 106.2, 107.7, 141.9], "iao_charge": -0.69, "iao_charge_in_the_clean_stack": -0.71}, {"atom": "La13", "bonds_angstrom": {"O204": 2.282, "O37": 2.315, "O69": 2.471, "O38": 2.557, "O76": 2.566, "O44": 2.636}, "iao_charge": 1.08, "iao_charge_in_the_clean_stack": 1.11}, {"atom": "O41", "bonds_angstrom": {"La25": 2.359, "La31": 2.533, "La6": 2.581, "La27": 2.623}, "bond_angles_degrees": [88.2, 98.6, 100.0, 106.7, 112.1, 147.5], "iao_charge": -0.78, "iao_charge_in_the_clean_stack": -0.76}, {"atom": "La28", "bonds_angstrom": {"O49": 2.32, "O71": 2.432, "O69": 2.468, "O166": 2.482, "O87": 2.515, "O43": 2.856}, "iao_charge": 1.17, "iao_charge_in_the_clean_stack": 1.21}, {"atom": "O64", "bonds_angstrom": {"La21": 2.216, "La17": 2.414, "La35": 2.482, "La26": 2.713}, "bond_angles_degrees": [90.9, 91.4, 96.3, 99.1, 123.0, 142.4], "iao_charge": -0.69, "iao_charge_in_the_clean_stack": -0.69}], "new_bonds_angstrom": {"La3–O80": 2.58, "La15–O80": 2.82, "La22–H211": 2.42, "La26–O64": 2.71, "La27–O41": 2.62, "La35–H211": 2.4, "Hf116–H211": 2.04}, "broken_bonds_angstrom": {"La3–O38": 3.62, "La3–O166": 3.46, "La13–O41": 4.0, "La28–O64": 3.92}, "largest_move_of_a_host_atom_angstrom": {"within 5 Å": 1.3, "beyond": 0.8}, "included_correction_for_periodic_images_eV": 0.03, "near_atoms_angstrom": {"H211": [-0.06, -0.16, 0.3], "Hf116": [-2.07, -0.2, 0.61], "O80": [-1.51, 1.2, -1.06], "La22": [0.2, 2.18, 0.89], "La35": [1.06, -2.22, 0.75], "La21": [-0.76, -0.6, -2.58], "O190": [-1.32, -2.12, 1.19], "O64": [0.1, -2.35, -1.53], "O131": [-0.56, 0.48, 2.77], "O61": [2.34, 1.69, 0.17], "O81": [-2.67, -1.29, -0.98], "O85": [-2.22, 1.79, 1.58], "O71": [1.21, 0.46, -3.14], "O169": [2.13, -0.84, 2.57], "O87": [3.54, -0.72, 0.27], "Hf113": [3.29, 0.76, 1.65], "La28": [3.33, -0.24, -2.19], "O156": [-4.09, 0.54, 0.27], "La26": [-2.21, -3.59, -0.82], "La3": [-3.9, 1.4, -2.0], "O43": [2.85, -3.0, -2.77], "La17": [1.17, -4.48, -1.93], "O56": [-2.6, 3.03, -3.23], "O49": [4.41, 1.81, -2.18], "La32": [-5.25, -1.48, 0.64], "O67": [-4.46, 3.26, -0.51], "O37": [-4.03, 0.47, -4.04], "O166": [5.36, -1.59, -1.71], "La10": [3.17, 3.55, -3.64], "La30": [4.52, -3.89, -1.35], "La4": [-4.53, -1.86, -3.76], "O69": [4.33, -0.79, -4.38], "O204": [3.24, 2.11, -5.51], "La29": [-4.17, 4.76, -2.87], "La18": [-2.67, 3.06, -5.7], "La13": [5.32, 1.17, -5.5], "O38": [-5.47, 3.51, -4.48], "O76": [-4.29, -0.37, -7.02], "La31": [2.09, -1.2, -8.46], "O44": [-4.47, 2.75, -7.23], "La23": [5.16, 5.21, -6.01], "La25": [3.32, 2.5, -8.91], "O41": [4.03, 0.26, -9.17], "La6": [-4.41, 0.61, -9.25], "La27": [3.68, -0.6, -11.62]}}, "higher_forms_without_the_electronic_search": {"r²SCAN": [{"eV_higher": 0.49, "net_spin_moment_mu_B": 0, "new_bonds_angstrom": {"La22–H211": 2.31, "La26–O64": 2.91, "La35–H211": 2.29, "Hf113–H211": 2.1}, "broken_bonds_angstrom": {"La28–O64": 3.54}}, {"eV_higher": 0.97, "net_spin_moment_mu_B": 0, "new_bonds_angstrom": {"Hf95–H211": 1.87, "Hf116–H211": 2.24, "Hf124–H211": 1.97}}, {"eV_higher": 1.31, "net_spin_moment_mu_B": 0, "new_bonds_angstrom": {"La35–H211": 2.28, "Hf92–H211": 1.91, "Hf107–H211": 1.81}}, {"eV_higher": 1.8, "net_spin_moment_mu_B": 0, "new_bonds_angstrom": {"Hf93–H211": 1.95, "Hf107–H211": 1.87}, "broken_bonds_angstrom": {"Hf107–O152": 3.06, "Hf124–O165": 2.83}}]}}], "charges_tried_and_not_held": {"r²SCAN": {"−2": "an electron lay in the stack's own empty states, wholly or in part"}}, "agreement_of_the_functionals": {"formation_energies_of_one_sign": "3 of 3"}, "run_times": ["r²SCAN relaxation in our DFT code, 28 runs (210 to 211 atoms): 86 to 1,946 s each on 16 vCPUs (AMD EPYC, Intel Xeon, Intel Xeon 6975P-C).", "search of the defect's forms with the learned potential PET-MAD, 2 runs (211 atoms): 236 to 264 s each on 16 vCPUs (AMD EPYC, Intel Xeon).", "r²SCAN single point with a search for lower states in our DFT code, 4 runs (210 to 211 atoms): 347 to 418 s each on 16 vCPUs (AMD EPYC).", "r²SCAN rough single points on the proposed forms in our DFT code, 8 runs (211 atoms): 168 to 413 s each on 16 vCPUs (AMD EPYC, Intel Xeon).", "relaxations with a learned potential, and not DFT, 6 runs (211 atoms): 6 to 17 s each on one shared H100.", "HSE06 relaxation in our DFT code, 2 runs (210 to 420 atoms): 26 to 34 s each on one H200.", "HSE06 single point with a search for lower states in our DFT code (210 atoms): 53 s on one H200.", "HSE06 relaxation in our DFT code, 2 runs (211 atoms): 1,322 to 1,840 s each on 16 vCPUs (AMD EPYC 9755, Intel Xeon 6975P-C).", "HSE06 relaxation in our DFT code, 2 runs (211 atoms): 923 to 1,288 s each on 32 vCPUs (AMD EPYC, Intel Xeon).", "HSE06 single point with a search for lower states in our DFT code, 3 runs (211 atoms): 970 to 1,873 s each on 32 vCPUs (AMD EPYC, Intel Xeon).", "HISS single point with a search for lower states in our DFT code, 3 runs (211 atoms): 65 to 73 s each on one H100.", "HISS single point with a search for lower states in our DFT code (210 atoms): 81 s on one H200.", "TASK single point with a search for lower states in our DFT code, 3 runs (211 atoms): 16 to 18 s each on one H100.", "TASK single point with a search for lower states in our DFT code (210 atoms): 364 s on 16 vCPUs (AMD EPYC).", "HSE06 single point with a search for lower states in our DFT code, 3 runs (211 atoms): 61 to 320 s each on one H100.", "r²SCAN relaxation in our DFT code (210 atoms): 15 s on one H100.", "HSE06 relaxation in our DFT code, 3 runs (421 atoms): 73 to 165 s each on one H100."]}